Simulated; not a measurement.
{"formula": "CsDyMo2O8", "space_group": "P2/c", "property": "infrared spectrum", "method": {"name": "r²SCAN, from the harmonic vibrations at Γ and the Born charges", "program": "our DFT code", "known_error": "In our tests of r²SCAN on 200 measured infrared and Raman lines of 41 crystals, half of the frequencies were within 1.6% and nine in ten within 7%, soft ones worst, but no intensity was compared with a measurement; none of those tests used our PAW files with 4f in the core."}, "notes": ["By symmetry, the optical modes are 17Ag + 19Bg, seen in Raman spectra alone; and 16Au + 17Bu, seen in infrared spectra alone.", "Only a few kinds of bond are examined in naming a mode's motion, so it may also stretch others.", "The lines are at their harmonic, transverse frequencies. Stability away from Γ wasn't calculated. Intensities are areas, averaged over directions and for a mole of the formula as it's written. A relative one has the largest as 100, and is null where symmetry forbids the line. Brackets give the direction of the field that is absorbed. Only the main shares of the kinetic energy are given.", "The remaining notes are on the crystal's structure and ground state.", "Dy is calculated as trivalent, with its 4f electrons held in the core, so their moment and levels are left out. Its PAW file is pslibrary's, regenerated with an added f projector that was set by agreement with VASP.", "The gap in r²SCAN is usually too narrow, but the 4f levels that are left out, above all Pr's and Tb's, can really lie inside a wide gap, and make the real one narrower still."], "values": {"infrared_active_lines": 33, "strongest_line_cm-1": 766, "its_intensity_km_per_mol": 2367, "total_intensity_km_per_mol": 8362, "highest_polar_longitudinal_frequency_cm-1": 966, "lines": [{"frequency_cm-1": 36, "symmetry": "Ag", "relative_intensity": null, "raman_active": true, "kinetic_energy": "Cs 96%"}, {"frequency_cm-1": 43, "symmetry": "Bg", "relative_intensity": null, "raman_active": true, "kinetic_energy": "Cs 51%, Mo 25%"}, {"frequency_cm-1": 49, "symmetry": "Au (∥ b)", "relative_intensity": 0, "raman_active": false, "kinetic_energy": "Cs 78%"}, {"frequency_cm-1": 50, "symmetry": "Bu (⊥ b)", "relative_intensity": 0, "raman_active": false, "kinetic_energy": "Cs 78%"}, {"frequency_cm-1": 59, "symmetry": "Bg", "relative_intensity": null, "raman_active": true, "kinetic_energy": "Cs 49%, Mo 22%, Dy 16%"}, {"frequency_cm-1": 66, "symmetry": "Bu (⊥ b)", "relative_intensity": 2, "raman_active": false, "kinetic_energy": "Cs 73%"}, {"frequency_cm-1": 71, "symmetry": "Bg", "relative_intensity": null, "raman_active": true, "kinetic_energy": "Cs 84%"}, {"frequency_cm-1": 78, "symmetry": "Ag", "relative_intensity": null, "raman_active": true, "kinetic_energy": "O 40%, Dy 37%, Mo 21%"}, {"frequency_cm-1": 88, "symmetry": "Ag", "relative_intensity": null, "raman_active": true, "kinetic_energy": "O 77%, Mo 19%", "motion": "shifts MoO₄ groups"}, {"frequency_cm-1": 93, "symmetry": "Bu (⊥ b)", "relative_intensity": 5, "raman_active": false, "kinetic_energy": "O 89%", "motion": "turns MoO₄ groups"}, {"frequency_cm-1": 98, "symmetry": "Bg", "relative_intensity": null, "raman_active": true, "kinetic_energy": "Mo 54%, O 28%", "motion": "shifts MoO₄ groups"}, {"frequency_cm-1": 103, "symmetry": "Au (∥ b)", "relative_intensity": 0, "raman_active": false, "kinetic_energy": "Mo 70%, O 29%", "motion": "shifts MoO₄ groups"}, {"frequency_cm-1": 108, "symmetry": "Au (∥ b)", "relative_intensity": 2, "raman_active": false, "kinetic_energy": "Mo 54%, O 34%", "motion": "shifts MoO₄ groups"}, {"frequency_cm-1": 122, "symmetry": "Ag", "relative_intensity": null, "raman_active": true, "kinetic_energy": "Mo 69%, O 30%", "motion": "shifts MoO₄ groups"}, {"frequency_cm-1": 124, "symmetry": "Bg", "relative_intensity": null, "raman_active": true, "kinetic_energy": "Dy 63%, O 24%"}, {"frequency_cm-1": 128, "symmetry": "Bg", "relative_intensity": null, "raman_active": true, "kinetic_energy": "Dy 59%, O 22%, Mo 18%"}, {"frequency_cm-1": 129, "symmetry": "Bu (⊥ b)", "relative_intensity": 7, "raman_active": false, "kinetic_energy": "Dy 60%, Mo 23%, O 17%"}, {"frequency_cm-1": 129, "symmetry": "Bu (⊥ b)", "relative_intensity": 0, "raman_active": false, "kinetic_energy": "Mo 46%, O 36%, Dy 17%", "motion": "shifts MoO₄ groups"}, {"frequency_cm-1": 138, "symmetry": "Bg", "relative_intensity": null, "raman_active": true, "kinetic_energy": "O 61%, Mo 34%", "motion": "shifts MoO₄ groups"}, {"frequency_cm-1": 138, "symmetry": "Ag", "relative_intensity": null, "raman_active": true, "kinetic_energy": "Dy 55%, Mo 25%, O 19%"}, {"frequency_cm-1": 160, "symmetry": "Ag", "relative_intensity": null, "raman_active": true, "kinetic_energy": "Mo 51%, O 49%", "motion": "shifts MoO₄ groups"}, {"frequency_cm-1": 162, "symmetry": "Au (∥ b)", "relative_intensity": 9, "raman_active": false, "kinetic_energy": "Dy 42%, Mo 39%, O 19%"}, {"frequency_cm-1": 170, "symmetry": "Bu (⊥ b)", "relative_intensity": 0, "raman_active": false, "kinetic_energy": "Mo 46%, Dy 35%, O 19%"}, {"frequency_cm-1": 170, "symmetry": "Au (∥ b)", "relative_intensity": 3, "raman_active": false, "kinetic_energy": "O 93%", "motion": "turns MoO₄ groups"}, {"frequency_cm-1": 177, "symmetry": "Au (∥ b)", "relative_intensity": 0, "raman_active": false, "kinetic_energy": "O 98%", "motion": "turns MoO₄ groups"}, {"frequency_cm-1": 188, "symmetry": "Bu (⊥ b)", "relative_intensity": 0, "raman_active": false, "kinetic_energy": "O 89%", "motion": "turns MoO₄ groups"}, {"frequency_cm-1": 204, "symmetry": "Bg", "relative_intensity": null, "raman_active": true, "kinetic_energy": "O 57%, Dy 21%, Mo 21%"}, {"frequency_cm-1": 216, "symmetry": "Bg", "relative_intensity": null, "raman_active": true, "kinetic_energy": "O 86%", "motion": "turns MoO₄ groups"}, {"frequency_cm-1": 224, "symmetry": "Ag", "relative_intensity": null, "raman_active": true, "kinetic_energy": "O 80%, Mo 20%", "motion": "turns MoO₄ groups"}, {"frequency_cm-1": 227, "symmetry": "Bu (⊥ b)", "relative_intensity": 0, "raman_active": false, "kinetic_energy": "O 99%", "motion": "turns MoO₄ groups"}, {"frequency_cm-1": 248, "symmetry": "Ag", "relative_intensity": null, "raman_active": true, "kinetic_energy": "O 89%", "motion": "turns MoO₄ groups"}, {"frequency_cm-1": 248, "symmetry": "Au (∥ b)", "relative_intensity": 6, "raman_active": false, "kinetic_energy": "O 91%", "motion": "bends MoO₄ groups"}, {"frequency_cm-1": 262, "symmetry": "Au (∥ b)", "relative_intensity": 0, "raman_active": false, "kinetic_energy": "O 100%", "motion": "turns MoO₄ groups"}, {"frequency_cm-1": 272, "symmetry": "Bg", "relative_intensity": null, "raman_active": true, "kinetic_energy": "O 94%", "motion": "turns MoO₄ groups"}, {"frequency_cm-1": 301, "symmetry": "Au (∥ b)", "relative_intensity": 0, "raman_active": false, "kinetic_energy": "O 92%", "motion": "bends MoO₄ groups"}, {"frequency_cm-1": 318, "symmetry": "Bu (⊥ b)", "relative_intensity": 4, "raman_active": false, "kinetic_energy": "O 83%", "motion": "bends MoO₄ groups"}, {"frequency_cm-1": 318, "symmetry": "Bg", "relative_intensity": null, "raman_active": true, "kinetic_energy": "O 79%, Mo 19%", "motion": "bends MoO₄ groups"}, {"frequency_cm-1": 331, "symmetry": "Ag", "relative_intensity": null, "raman_active": true, "kinetic_energy": "O 99%", "motion": "bends MoO₄ groups"}, {"frequency_cm-1": 354, "symmetry": "Bg", "relative_intensity": null, "raman_active": true, "kinetic_energy": "O 94%", "motion": "bends MoO₄ groups"}, {"frequency_cm-1": 355, "symmetry": "Bg", "relative_intensity": null, "raman_active": true, "kinetic_energy": "O 97%", "motion": "bends MoO₄ groups"}, {"frequency_cm-1": 357, "symmetry": "Bu (⊥ b)", "relative_intensity": 10, "raman_active": false, "kinetic_energy": "O 83%, Mo 16%", "motion": "bends MoO₄ groups"}, {"frequency_cm-1": 359, "symmetry": "Ag", "relative_intensity": null, "raman_active": true, "kinetic_energy": "O 86%", "motion": "bends MoO₄ groups"}, {"frequency_cm-1": 372, "symmetry": "Ag", "relative_intensity": null, "raman_active": true, "kinetic_energy": "O 91%", "motion": "bends MoO₄ groups"}, {"frequency_cm-1": 379, "symmetry": "Bu (⊥ b)", "relative_intensity": 3, "raman_active": false, "kinetic_energy": "O 90%", "motion": "bends MoO₄ groups"}, {"frequency_cm-1": 381, "symmetry": "Bu (⊥ b)", "relative_intensity": 7, "raman_active": false, "kinetic_energy": "O 97%", "motion": "bends MoO₄ groups"}, {"frequency_cm-1": 386, "symmetry": "Au (∥ b)", "relative_intensity": 0, "raman_active": false, "kinetic_energy": "O 96%", "motion": "bends MoO₄ groups"}, {"frequency_cm-1": 397, "symmetry": "Ag", "relative_intensity": null, "raman_active": true, "kinetic_energy": "O 93%", "motion": "bends MoO₄ groups"}, {"frequency_cm-1": 400, "symmetry": "Bg", "relative_intensity": null, "raman_active": true, "kinetic_energy": "O 96%", "motion": "bends MoO₄ groups"}, {"frequency_cm-1": 405, "symmetry": "Au (∥ b)", "relative_intensity": 1, "raman_active": false, "kinetic_energy": "O 92%", "motion": "bends MoO₄ groups"}, {"frequency_cm-1": 415, "symmetry": "Bg", "relative_intensity": null, "raman_active": true, "kinetic_energy": "O 94%", "motion": "bends MoO₄ groups"}, {"frequency_cm-1": 426, "symmetry": "Ag", "relative_intensity": null, "raman_active": true, "kinetic_energy": "O 98%", "motion": "bends MoO₄ groups"}, {"frequency_cm-1": 443, "symmetry": "Bu (⊥ b)", "relative_intensity": 5, "raman_active": false, "kinetic_energy": "O 94%", "motion": "bends MoO₄ groups"}, {"frequency_cm-1": 458, "symmetry": "Au (∥ b)", "relative_intensity": 0, "raman_active": false, "kinetic_energy": "O 95%", "motion": "bends MoO₄ groups"}, {"frequency_cm-1": 704, "symmetry": "Au (∥ b)", "relative_intensity": 63, "raman_active": false, "kinetic_energy": "O 76%, Mo 23%", "motion": "stretches Mo–O antisymmetrically"}, {"frequency_cm-1": 727, "symmetry": "Bu (⊥ b)", "relative_intensity": 26, "raman_active": false, "kinetic_energy": "O 80%, Mo 20%", "motion": "stretches Mo–O antisymmetrically"}, {"frequency_cm-1": 730, "symmetry": "Bg", "relative_intensity": null, "raman_active": true, "kinetic_energy": "O 82%, Mo 18%", "motion": "stretches Mo–O antisymmetrically"}, {"frequency_cm-1": 744, "symmetry": "Ag", "relative_intensity": null, "raman_active": true, "kinetic_energy": "O 84%, Mo 16%", "motion": "stretches Mo–O antisymmetrically"}, {"frequency_cm-1": 757, "symmetry": "Ag", "relative_intensity": null, "raman_active": true, "kinetic_energy": "O 83%, Mo 17%", "motion": "stretches Mo–O antisymmetrically"}, {"frequency_cm-1": 766, "symmetry": "Bu (⊥ b)", "relative_intensity": 100, "raman_active": false, "kinetic_energy": "O 84%, Mo 16%", "motion": "stretches Mo–O antisymmetrically"}, {"frequency_cm-1": 826, "symmetry": "Bg", "relative_intensity": null, "raman_active": true, "kinetic_energy": "O 78%, Mo 22%", "motion": "stretches Mo–O antisymmetrically"}, {"frequency_cm-1": 833, "symmetry": "Bu (⊥ b)", "relative_intensity": 35, "raman_active": false, "kinetic_energy": "O 87%", "motion": "stretches Mo–O"}, {"frequency_cm-1": 854, "symmetry": "Au (∥ b)", "relative_intensity": 41, "raman_active": false, "kinetic_energy": "O 84%, Mo 16%", "motion": "stretches Mo–O"}, {"frequency_cm-1": 871, "symmetry": "Bg", "relative_intensity": null, "raman_active": true, "kinetic_energy": "O 87%", "motion": "stretches Mo–O"}, {"frequency_cm-1": 878, "symmetry": "Ag", "relative_intensity": null, "raman_active": true, "kinetic_energy": "O 94%", "motion": "stretches Mo–O"}, {"frequency_cm-1": 880, "symmetry": "Au (∥ b)", "relative_intensity": 0, "raman_active": false, "kinetic_energy": "O 81%, Mo 19%", "motion": "stretches Mo–O antisymmetrically"}, {"frequency_cm-1": 930, "symmetry": "Bu (⊥ b)", "relative_intensity": 21, "raman_active": false, "kinetic_energy": "O 93%", "motion": "stretches Mo–O"}, {"frequency_cm-1": 930, "symmetry": "Au (∥ b)", "relative_intensity": 1, "raman_active": false, "kinetic_energy": "O 93%", "motion": "stretches Mo–O"}, {"frequency_cm-1": 949, "symmetry": "Bg", "relative_intensity": null, "raman_active": true, "kinetic_energy": "O 90%", "motion": "stretches Mo–O"}, {"frequency_cm-1": 970, "symmetry": "Ag", "relative_intensity": null, "raman_active": true, "kinetic_energy": "O 86%", "motion": "stretches Mo–O"}]}, "structure": {"cell": {"a": 9.664, "b": 5.029, "c": 7.977, "beta": 93.07}, "sites": [["Cs", "2e", 0, 0.062, 0.25], ["Dy", "2f", 0.5, 0.9987, 0.25], ["Mo", "4g", 0.3066, 0.479, 0.4871], ["O", "4g", 0.1423, 0.3879, 0.9741], ["O", "4g", 0.3162, 0.2596, 0.3132], ["O", "4g", 0.3161, 0.2635, 0.6639], ["O", "4g", 0.4343, 0.2494, 0.9958]], "relaxed_in": "r²SCAN", "starting_structure": "a calculated one from the Materials Project"}, "ground_state": {"method": "r²SCAN", "program": "our DFT code", "energy_above_hull_meV_per_atom": 0, "magnetic_order_without_4f_moments": "none"}, "notes_on_the_results": {"notes": ["The Born charges, as means over directions and each element's atoms, are 1.50 for Cs, 4.19 for Dy, 4.42 for Mo and −1.82 for O. A line's dipole needn't follow from the mean Born charges, since their principal values run from 1.19 to 1.87 for Cs, from 3.25 to 5.21 for Dy and from −3.59 to −0.64 for O."]}, "run_times": {"this_property": ["Our DFT code, r²SCAN DFPT Γ-point phonons, permittivity and Born charges with their ground state (24 atoms, 32 k-points): 16 min on 16 vCPUs (AMD EPYC)."]}}